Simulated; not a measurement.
{"formula": "V6RhGe", "space_group": "Pm-3", "property": "orbital make-up of the electronic states", "method": {"name": "r²SCAN, with Löwdin's projections of the states", "program": "our DFT code", "known_error": "In our tests on 61 crystals, our DFT code and VASP agreed within 0.05 eV on a centre and 1 point on a share nine times in ten, but another choice of orbitals often changes a share by 10 to 60% of itself, and typically moves a centre by 0.1 eV, or by 0.3 for an early metal's d and 0.7 for a metal's p."}, "notes": ["Our DFT code projects the states on free atoms' orbitals, made orthogonal by Löwdin's method, and our own script averages over energy, so counts and shares are approximate.", "A shell's centre is the mean energy of the middle 80% of its filled states, over all its element's atoms, and its marks are the means around their 10% and 90% points. Its count includes its share of the bonds, so a formally empty shell has one too.", "Energies are from the Fermi level, and states are counted down to −12 eV, or −17 for V 3d, Ge 4s and Ge 4p. A shell may have gaps between its marks, so its centre is a mean and needn't be a level. Weight in a distant band can pull a mark far out, and the centre too.", "Densities of states are of both spins, and are converged to about 5%, except beside narrow peaks and in dips. Those at the Fermi level are averaged over about 0.1 eV, so beside a steep edge they take in its tail.", "The rest of the states lies in shells that aren't named, such as most elements' outer s, or in no orbital, as between the atoms. Most metals' empty p shells aren't projected on, so their neighbours' counts and shares take in part of that weight."], "structure": {"cell": {"a": 4.742}, "sites": [["V", "6f", 0.248, 0, 0.5], ["Rh", "1a", 0, 0, 0], ["Ge", "1b", 0.5, 0.5, 0.5]], "relaxed_in": "r²SCAN", "starting_structure": "a calculated one, made by putting other elements into a structure from the Materials Project or the Crystallography Open Database and relaxing it with the learned potential PET-OMat"}, "values": {"filled_shells": {"V 3d": {"electrons_per_atom": 4.0, "centre_eV": -1.8, "lower_mark_eV": -4.2, "upper_mark_eV": -0.4}, "Rh 4d": {"electrons_per_atom": 8.1, "centre_eV": -3.82, "lower_mark_eV": -4.7, "upper_mark_eV": -2.0}, "Ge 4s": {"electrons_per_atom": 1.4, "centre_eV": -9.94, "lower_mark_eV": -10.5, "upper_mark_eV": -6.3}, "Ge 4p": {"electrons_per_atom": 3.2, "centre_eV": -4.04, "lower_mark_eV": -5.7, "upper_mark_eV": -2.1}}, "states_at_the_fermi_level_per_eV_per_atom": 1.1, "mean_states_per_eV_per_atom_in_ranges_from_the_fermi_level": {"−1.5 to 0 eV": 1.12, "−0.3 to 0 eV": 0.91, "0 to 0.3 eV": 1.44, "0 to 1.5 eV": 0.93}, "shares_at_the_fermi_level_percent": {"V 3d": 82, "Rh 4d": 5, "Ge 4p": 2, "the rest": 11}, "states_at_the_fermi_level_per_eV_per_atom_of_its_element": {"V 3d": 1.2, "Rh 4d": 0.43, "Ge 4s": 0.032, "Ge 4p": 0.18}}, "ground_state": {"method": "r²SCAN", "program": "our DFT code", "energy_above_hull_meV_per_atom": 27, "magnetic_order": "none"}, "notes_on_the_results": {"notes": ["Within 1.5 eV of the Fermi level the density of states, per eV and atom and averaged over about 0.1 eV, is highest (1.88) at −1.10 eV. It stays above half of that from −2.23 to −0.73 eV, which reaches beyond those 1.5 eV. Within 1.5 eV of the Fermi level it is lowest (0.38) at +0.80 eV."]}, "run_times": {"this_property": ["Our DFT code, r²SCAN single point with density of states (8 atoms, 8×8×8 k-mesh, 14×14×14 k-mesh for the density of states): 38 s on 4 vCPUs (AMD EPYC)."]}}